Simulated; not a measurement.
{"formula": "Sc5CoRu4", "space_group": "P4/mmm", "property": "magnetic ordering temperature, exchange couplings and magnons", "method": {"name": "r²SCAN linear response, with a classical Monte Carlo", "program": "The DFT code and UppASD 6.0.2"}, "notes": ["The spins are turned slightly, with all the electrons free to relax, and the energy is mapped on E = −Σ J e·e over pairs of unit vectors, so a positive J favours parallel spins.", "The Curie–Weiss temperature is much rougher than an ordering temperature, and can have the wrong sign where couplings compete.", "A coupling's neighbours are the number of such pairs that an atom of its first site has, on average.", "An element's sites are numbered as they come in the structure.", "The remaining notes are on the crystal's structure and ground state.", "r²SCAN puts the magnetic metals Cr, Fe and Co too low in energy beside many of their compounds, so one that has been made can seem unstable, most of all where that element is among its competing phases.", "r²SCAN can give a metal moments that are too large, or that the real one lacks, and can choose the wrong order."], "caution": "Some of these results are doubtful; see the notes after them.", "structure": {"cell": {"a": 3.192, "c": 15.848}, "sites": [["Sc", "1a", 0, 0, 0], ["Sc", "2g", 0, 0, 0.2013], ["Sc", "2g", 0, 0, 0.4017], ["Co", "1d", 0.5, 0.5, 0.5], ["Ru", "2h", 0.5, 0.5, 0.101], ["Ru", "2h", 0.5, 0.5, 0.3037]], "relaxed_in": "r²SCAN", "starting_structure": "a calculated one from the Alexandria database"}, "values": {"curie_temperature_K": 464, "mean_field_temperature_K": 644, "curie_weiss_temperature_K": 644, "model_keeps_the_order": true, "magnon_bandwidth_meV": 499, "mean_spins_by_hirshfeld_partitioning_μB": {"Co": 1.03}, "chief_couplings": [{"pair": "Co–Co", "distance_Å": 3.19, "neighbours": 4, "J_meV": 28.7}, {"pair": "Co–Co", "distance_Å": 4.51, "neighbours": 4, "J_meV": 0.41}, {"pair": "Co–Co", "distance_Å": 6.38, "neighbours": 4, "J_meV": 8.7}, {"pair": "Co–Co", "distance_Å": 15.85, "neighbours": 2, "J_meV": 5.4}]}, "ground_state": {"method": "r²SCAN", "program": "dft", "energy_above_hull_meV_per_atom": 7, "magnetic_order": "ferromagnetic"}, "notes_on_the_results": {"notes": ["In this calculation it is a metal. The moment on Sc3 (0.30 μB) counts as induced, and not as a spin. Induced moments are by Hirshfeld's partitioning. The spins of Co are given the atoms' own moments, by Hirshfeld's partitioning, since the DFT code's figure for the moment that turns with each is much smaller, or of the other sign. The magnons depend on that choice, and are rough.", "All of one atom's couplings add up to: Co +167 meV. The model fades them out between 12 and 24 Å, and each sum is of the faded ones, though the chief couplings are given whole.", "In the model this order is stable against every small turn, so no spiral, canting or other order lies lower.", "Moments this small change their size as they turn, which the model leaves out, so the temperatures may be wrong by a factor of two or more.", "The magnons are from linear spin-wave theory without anisotropy, and the stiffness D of ħω = Dq² is 3690 meV Å². That is an exchange stiffness A of 3.9 pJ/m. The stiffness is for the crystal's own net moment, which is 0.41 times the sum of the model's spins. With the two so far apart, neither stiffness is given as a value. The higher magnons would be broadened by the electrons' spin flips. The model holds these small moments at a fixed size, so its magnons may be far off.", "The response is on a k-mesh of 648 points, with a smearing of 0.1 eV.", "A metal's distant couplings converge slowly. In our test on 142 metals of up to 16 atoms, by the force theorem, a k-mesh 1.5 times as fine, with the couplings faded out by 36 Å, changed the mean-field temperature by a median 1%. It changed those stiffnesses and magnon speeds that we would give as values by a median 3%, and one in ten by over 14%, and it reversed the order's stability against small turns in 9 of the metals."]}, "run_times": {"this_property": ["r²SCAN single point (10 atoms, 98 k-points, spin-polarised, light settings): 13 s on 4 vCPUs (AMD EPYC).", "r²SCAN single point with exchange couplings (10 atoms, 648 k-points, spin-polarised): 4.1 min on 8 vCPUs (Intel Xeon).", "UppASD, classical Heisenberg Monte Carlo temperature scan with the model's ground state and spin waves (1 spin and 185 couplings per cell, supercells of some thousands of spins): 3.4 min on 2 vCPUs (Intel Xeon).", "Together these used 40 vCPU-minutes."]}}